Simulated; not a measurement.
{"formula": "V2(PO4)(P2O7)", "space_group": "P-1", "property": "band gap and magnetic moments under pressure", "method": {"name": "r²SCAN+U (U = 1 eV on V), from cells of slightly less and more volume with the shape and atoms relaxed, at 0 K", "program": "dft", "known_error": "In our tests of r²SCAN on nine mostly stiff crystals without moments, the gap's dE/d ln V was on average 1.0 eV from the measured one and its dE/dP 7 meV per GPa, though a soft crystal's error per GPa can be many times that, and those tests say nothing of a magnet's slopes."}, "notes": ["The remaining notes are on the crystal's structure and ground state.", "In our tests on oxides, the gap in r²SCAN with a U missed measured ones by 0.5 eV on average, and was about as often too wide as too narrow.", "r²SCAN+U can choose the wrong magnetic order, or give one to a crystal that really has none.", "With a U, an order of the d orbitals can distort a crystal far more than it really does."], "caution": "Some of these results are doubtful; see the notes after them.", "structure": {"cell": {"a": 7.157, "b": 7.18, "c": 8.823, "alpha": 70.61, "beta": 71.27, "gamma": 71.92}, "sites": [["V", "2i", 0.1096, 0.1418, 0.036], ["V", "2i", 0.3679, 0.3871, 0.4585], ["P", "2i", 0.0401, 0.4567, 0.2532], ["P", "2i", 0.3237, 0.9503, 0.7115], ["P", "2i", 0.4578, 0.8336, 0.2093], ["O", "2i", 0.0108, 0.6415, 0.0988], ["O", "2i", 0.0519, 0.2661, 0.2058], ["O", "2i", 0.1399, 0.5172, 0.6029], ["O", "2i", 0.1471, 0.9666, 0.8713], ["O", "2i", 0.2361, 0.4542, 0.2852], ["O", "2i", 0.2555, 0.8973, 0.164], ["O", "2i", 0.2783, 0.125, 0.5677], ["O", "2i", 0.3657, 0.222, 0.9316], ["O", "2i", 0.3808, 0.7432, 0.6829], ["O", "2i", 0.4618, 0.6644, 0.3702], ["O", "2i", 0.4865, 0.0269, 0.2418]], "relaxed_in": "r²SCAN+U (U = 1 eV on V)", "starting_structure": "a calculated one from the Materials Project"}, "values": {"gap_slope_with_pressure_meV_per_GPa": -5.8, "gap_slope_with_log_volume_eV": 0.49, "least_direct_gap_slope_with_log_volume_eV": 0.58, "log_moment_slope_with_log_volume": 0.17, "hydrostatic_bulk_modulus_GPa": 83.8}, "ground_state": {"method": "r²SCAN+U", "program": "dft", "energy_above_hull_meV_per_atom": 8, "band_gap_eV": 0.27, "magnetic_order": "ferromagnetic", "kind_of_order_is_decided_in_this_method": false}, "notes_on_the_results": {"notes": ["With 1% less and more volume (steps of 0.01 in ln V), and the shape and atoms relaxed, in the same magnetic order, the pressure changes by +0.85 and −0.83 GPa, which is a bulk modulus of 83.8 GPa. Each 1% of volume changes a by 0.29%, b by 0.42% and c by 0.35%, and the angles too.", "The r²SCAN+U gap changes by −5 meV when squeezed and by +5 meV when stretched, so dE/d ln V is 0.49 eV and dE/dP is −5.8 meV per GPa.", "The least direct gap changes by −7 meV when squeezed and by +5 meV when stretched, so its dE/d ln V is 0.58 eV and its dE/dP is −7.0 meV per GPa.", "The integral of the spin density's size, which is 0.22 μB per atom, changes by −0.17% when squeezed and by +0.18% when stretched, so d ln m/d ln V is 0.17. The net moment doesn't change.", "A slope of under 1 eV in the volume is within the method's error, so even its sign is unsure.", "The remaining notes are on the crystal's structure and ground state.", "The crystal's relaxation began in space group C2/c with 32 atoms in the primitive cell, and didn't keep that symmetry.", "The magnetic order is undecided, since an order that lay near or below parallel spins in rougher runs has no final run on this structure."]}, "run_times": {"this_property": ["r²SCAN+U relaxation in a fixed cell, 9 runs (32 atoms, 120 k-points, spin-polarised): from 69 s (1 step) to 5.0 min (9 steps) on 16 vCPUs (AMD EPYC), summing to 31 min.", "r²SCAN+U single point with band energies, 3 runs (32 atoms, 120 k-points, spin-polarised): from 75 s to 92 s (both of those: bands at 208 k-points) on 16 vCPUs (AMD EPYC), summing to 4.2 min.", "Together these used 9.4 vCPU-hours."]}}